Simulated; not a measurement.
{"formula": "Ca2Ir3In5", "space_group": "Cmc2_1", "property": "relaxed structure and formation energy", "method": {"name": "r²SCAN", "program": "our DFT code", "known_error": "On alloys and other crystals with few anions or none in our tests, it missed measured formation enthalpies by 0.05 eV per atom and volumes by 1.5% on average. Its competing phases and elements may have used any of our builds. Put on one zero, their energies agreed within 0.13 meV per atom in nine of ten, but about one magnetic run in fifty ended in another state."}, "notes": ["A learned potential took the relaxation's first steps, and DFT finished it. No distortion of lower symmetry was looked for, except any that an order of spins or orbitals brings, so the crystal may be unstable against one.", "The values with spin–orbit coupling rest on a further run, with no atom moved. All the others leave it out. In our tests on six compounds, our DFT code and VASP differed by 0.01 eV per atom on average in the coupling's effect on the formation energy.", "The hull is built from a list of measured and predicted phases of these elements, in the same method. Most of those were relaxed by a learned potential and then loosely by DFT, which in a few left the potential's cell as it was.", "In our tests the cohesive energies of 22 transition metals missed by 0.4 eV per atom on average, and a compound carries its elements' errors in proportion.", "The states at the Fermi level are averaged over about 0.1 eV.", "A label such as Ca1 counts that element's sites, in the structure's order.", "The formation energy is relative to fcc Ca, fcc Ir and tetragonal In.", "Our list of phases has no other structure of this formula, so none was compared."], "values": {"formation_energy_eV_per_atom": -0.453, "energy_above_hull_meV_per_atom": 43, "cohesive_energy_eV_per_atom": 4.21, "band_gap_eV": 0.0, "states_at_fermi_level_per_eV_per_atom": 0.44, "unenhanced_sommerfeld_coefficient_mJ_per_K2_per_mol_of_atoms": 1.03, "density_g_per_cm3": 9.52, "volume_Å3_per_atom": 21.47, "magnetic_order": "none", "formation_energy_with_spin_orbit_eV_per_atom": -0.439, "band_gap_with_spin_orbit_eV": 0.0, "states_at_fermi_level_with_spin_orbit_per_eV_per_atom": 0.46, "dimensions_of_bonding": 3, "is_polar": true, "nearest_neighbours_Å": {"Ir–In": 2.67, "Ca–Ir": 2.86}, "neighbours": {"Ca1": "5 Ir (1 at 2.86, 2 at 3.10 and 2 at 3.34 Å) and 8 In at 3.25 to 3.43 Å", "Ca2": "4 Ir (2 at 3.08 and 2 at 3.39 Å) and 10 In at 3.22 to 3.53 Å", "Ir1": "6 In at 2.71 to 3.00 Å and 3 Ca (1 at 2.86 and 2 at 3.08 Å)", "Ir2": "7 In at 2.71 to 2.77 Å and 2 Ca at 3.39 Å", "Ir3": "5 In at 2.67 to 2.83 Å and 4 Ca (2 at 3.10 and 2 at 3.34 Å)", "In1": "3 Ir (2 at 2.67 and 1 at 2.76 Å), 5 In (1 at 3.07, 2 at 3.28 and 2 at 3.51 Å) and 4 Ca (1 at 3.33, 2 at 3.35 and 1 at 3.37 Å)", "In2": "4 Ir (1 at 2.71, 1 at 2.74 and 2 at 2.76 Å), 5 In (1 at 3.02, 2 at 3.18 and 2 at 3.28 Å) and 3 Ca (2 at 3.24 and 1 at 3.46 Å)", "In3": "3 Ir (1 at 2.71 and 2 at 2.72 Å), 4 In (1 at 3.02, 1 at 3.07 and 2 at 3.18 Å) and 3 Ca (2 at 3.22 and 1 at 3.41 Å)", "In4": "4 Ir (1 at 2.77, 1 at 2.78 and 2 at 3.00 Å), 5 In (1 at 3.26, 2 at 3.28 and 2 at 3.51 Å) and 3 Ca (2 at 3.43 and 1 at 3.53 Å)", "In5": "4 Ir (1 at 2.73, 2 at 2.78 and 1 at 2.83 Å), 5 Ca (2 at 3.25, 1 at 3.31 and 2 at 3.37 Å) and 3 In (1 at 3.26 and 2 at 3.28 Å)"}, "shortest_distances_of_other_pairs_Å": {"Ca–Ca": 3.91}, "lowest_mixture_of_other_formulas": [{"formula": "CaIrIn2", "space_group": "Pnma", "share_of_atoms": 0.7, "formation_energy_eV_per_atom": -0.56, "structure_is_from": "the Materials Project"}, {"formula": "IrIn2", "space_group": "Fm-3m", "share_of_atoms": 0.225, "formation_energy_eV_per_atom": -0.282, "structure_is_from": "Alexandria"}, {"formula": "CaIr2", "space_group": "P6_3/mmc", "share_of_atoms": 0.075, "formation_energy_eV_per_atom": -0.545, "structure_is_by_analogy": true}], "energy_above_that_mixture_meV_per_atom": 43}, "structure": {"cell": {"a": 4.444, "b": 26.326, "c": 7.341}, "sites": [["Ca", "4a", 0, 0.0254, 0], ["Ca", "4a", 0, 0.3257, 0.0789], ["Ir", "4a", 0, 0.1099, 0.755], ["Ir", "4a", 0, 0.2715, 0.5864], ["Ir", "4a", 0, 0.4528, 0.7833], ["In", "4a", 0, 0.0966, 0.3819], ["In", "4a", 0, 0.2068, 0.8784], ["In", "4a", 0, 0.2102, 0.2896], ["In", "4a", 0, 0.3754, 0.5255], ["In", "4a", 0, 0.4487, 0.1681]], "relaxed_in": "r²SCAN", "before_relaxation": {"source": "a calculated one from the Alexandria database", "space_group": "Cmc2_1", "cell": {"a": 4.478, "b": 26.6, "c": 7.382}, "sites": [["Ca", "4a", 0, 0.0253, 0], ["Ca", "4a", 0, 0.3258, 0.0805], ["Ir", "4a", 0, 0.1102, 0.7553], ["Ir", "4a", 0, 0.2714, 0.5874], ["Ir", "4a", 0, 0.4532, 0.7829], ["In", "4a", 0, 0.0966, 0.3811], ["In", "4a", 0, 0.2067, 0.8789], ["In", "4a", 0, 0.2099, 0.2907], ["In", "4a", 0, 0.3753, 0.5273], ["In", "4a", 0, 0.4486, 0.169]]}}, "notes_on_the_results": {"notes": ["No lower state came from starting with parallel or opposed spins."]}, "run_times": {"relaxation_and_ground_state": ["The learned potential PET-MAD, first guess at the structure, which DFT may not use (20 atoms): 12 s on 4 vCPUs (AMD EPYC).", "Our DFT code, r²SCAN single point, 2 runs (20 atoms): 68 s (80 k-points, light settings) and 74 s (20 k-points, spin-polarised) on 4 vCPUs (Intel Xeon).", "Our DFT code, r²SCAN single point, 9 runs (20 atoms): from 13 s (80 k-points, spin-polarised, light settings) to 54 s (288 k-points) on 16 vCPUs, summing to 4.3 min.", "Our DFT code, r²SCAN relaxation (20 atoms, 135 k-points, 6 steps): 21 s on 16 vCPUs (AMD EPYC).", "Our DFT code, r²SCAN single point with band energies (20 atoms, 120 k-points, bands at 123 k-points): 79 s on 16 vCPUs (Intel Xeon).", "Our DFT code, r²SCAN single point with density of states (20 atoms, 80 k-points, 640-point k-mesh for the density of states): 75 s on 16 vCPUs (Intel Xeon).", "Our DFT code, r²SCAN+SOC single point with density of states (20 atoms, 80 k-points, 640-point k-mesh for the density of states): 1.7 min on 16 vCPUs (AMD EPYC).", "Together these used 2.6 vCPU-hours."]}}